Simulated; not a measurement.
{"formula": "SrCaCoF7", "space_group": "Pnma", "property": "band gap", "method": {"name": "HSE06, without phonons or spin–orbit coupling", "program": "dft", "known_error": "In our tests on 44 magnetic insulators of 3d metals, HSE06 missed the measured gap, mostly an edge of absorption, by 0.7 eV on average, and was usually too wide."}, "notes": ["Excitations within a partly filled d shell can absorb light far below this gap.", "Coordinates of k are in the reciprocal axes of the conventional cell.", "The remaining notes are on the crystal's structure and ground state.", "r²SCAN+U can choose the wrong magnetic order, or give one to a crystal that really has none."], "values": {"band_gap_eV": 4.34, "gap_type": "direct", "valence_top_at": "zone-boundary point k = (0, 0.5, 0.5)", "conduction_bottom_at": "zone-boundary point k = (0, 0.5, 0.5)", "least_direct_gap_eV": 4.34, "sizes_of_the_largest_moments_within_atomic_spheres_μB": {"Co": 3.18, "F": 0.14}}, "structure": {"cell": {"a": 7.923, "b": 7.282, "c": 9.875}, "sites": [["Sr", "4c", 0.1931, 0.25, 0.1099], ["Ca", "4c", 0.3789, 0.25, 0.7552], ["Co", "4c", 0.1795, 0.25, 0.4448], ["F", "4c", 0.1242, 0.25, 0.8625], ["F", "4c", 0.384, 0.25, 0.3566], ["F", "4c", 0.4638, 0.25, 0.9796], ["F", "8d", 0.1082, 0.0627, 0.3147], ["F", "8d", 0.2401, 0.5758, 0.0791]], "relaxed_in": "r²SCAN+U (U = 2.3 eV on Co)", "starting_structure": "a guess, made by putting other elements into another crystal's structure, and relaxing or resizing it with learned potentials"}, "ground_state": {"method": "r²SCAN+U", "program": "dft", "energy_above_hull_meV_per_atom": 5, "band_gap_eV": 2.75, "magnetic_order": "antiferromagnetic"}, "notes_on_the_results": {"notes": ["The conduction bands are as low at the zone-boundary point k = (0, 0.5, 0), to within 0.01 eV."]}, "run_times": {"this_property": ["HSE06 single point with band energies (40 atoms, 3×3×3 k-mesh, bands at 8 k-points, spin-polarised): 2.1 min on 32 vCPUs (AMD EPYC)."]}}